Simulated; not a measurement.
{"film": "amorphous In–Ga–Zn oxide (In:Ga:Zn = 10:1:1)", "defect": "an oxygen vacancy", "series": "Oxygen vacancies in amorphous In–Ga–Zn oxide (In:Ga:Zn = 10:1:1), from site to site", "method": "Plane-wave PAW DFT in our DFT code, at the one k-point (¼, ¼, ¼) and at the film's own fixed lattice. r²SCAN found the structures, with the middle of a smooth cutoff at 330 eV in the searches and then at 540 eV. HSE06, DD-PBE0 and HISS are single points at those structures, at 510 eV. DD-PBE0 has 1/ε∞ = 0.25 of exact exchange, by the film's calculated ε∞, and HISS is a double range-separated hybrid. An even number of electrons was relaxed without spin, and then tested for a lower magnetic state in r²SCAN, but in the hybrids only at saddles with a narrow gap. \"HSE06, relaxed\" is no single point, but has each structure converged again in HSE06. At each charge DFT relaxed starting structures about the site, and for a full shell that stayed there a learned potential proposed more. The lowest form at the site was taken, which needn't be the lowest in the cell. Where hops were searched, it then settled, step by step, into any lower minimum that it reaches with its electrons kept, either over less than 0.2 eV or, if that minimum is no hop away, by a way no higher than its lowest hop. Values are for the settled form unless they say otherwise. A vacancy lies at that O site of the perfect film which is left over when all O are matched to those by the least movement, so it can move while trapped electrons stay on some of the same metals. An ionised one often settles at another site, and its main level then includes that move. Annealing, which wasn't done, would let an ionised one find lower sites and the glass close up further about it, and so raise its levels. A formation energy has the Fermi level at the conduction edge, counts O from ½O₂ and H from ½H₂ at rest, and has Kumagai and Oba's correction for a charge's images. A level (q/q′) is the Fermi level at which those charges tie. Levels are counted from the same method's conduction edge in the perfect cell, with its atoms at rest, so a negative one is in the gap and a positive one in the band. That edge is at Γ, from a 2×2×2 mesh. Electrons that spread over more than a quarter of the atoms are the band's, and give no value. Atoms' shares and charges, lengths and harmonic wavenumbers are r²SCAN's. A free energy adds the ideal gas and three modes for each atom that comes or goes, and no other change in the film's vibrations or edges. To see whether the glass itself had relaxed, each full shell's form was undone, with any missing O put back in the best of up to 25 holes. A form one hop away wasn't, and may include such a gain. It's the end of one of the lowest few hops, and others may end lower. In, Ga and Zn count as bonded to O within 2.65, 2.35 and 2.5 Å, and to H within 2.45, 2.2 and 2.25. A bond to O is broken or made if it passes that by 0.15 Å on both sides. Coordinates are in Å from the O, the vacant site, the H or the middle of two H.", "film's_making": "The film is modelled by 7 cubic, periodic and stoichiometric cells of 177 atoms, with no surface and no hydrogen of their own. A learned potential cooled each from a melt, at 30 K/ps from 1,900 to 700 K, at no pressure. Most compositions were cooled more slowly, but those like this one then tend to crystallise. 1 more of this film's cells was dropped for beginning to crystallise. r²SCAN relaxed the cells to zero pressure, though a cube keeps a shear stress of about 1 GPa, and aged them: it put a vacancy (neutral, and +2) or a proton at each O, or a hydride beside each metal atom, relaxed, undid that and relaxed again, and kept any form that was over 0.04 eV lower with no O–O or metal–metal bond. A wider search can still find lower ones. A sputtered or ALD film isn't made so, and its structure may differ.", "known_errors": "At 34 sites r²SCAN's search was repeated with twice the effort and another seed. Of their 60 forms, 49 kept their energy within 0.05 eV. Seven came out lower, by up to 0.4 eV (about 30% of r²SCAN's gap), and four higher, by up to 0.75. Forms in five compositions were relaxed again in cells eight times as large, in r²SCAN at the lower cutoff and with no new search. Some bare vacancies then gave their electrons to the band, and fell by 0.4 to 1.5 eV (30% of r²SCAN's gap or more), so the small cell can hold forms that a film wouldn't. They were all three neutral ones whose filled level lay within 0.3 eV of the conduction edge, three of 13 from there to 0.7, and seven of nine at +1 within 0.6, but none of 13 deeper forms. With electrons kept at the defect, 39 levels moved by 0.05 eV (root mean square; 4% of that gap), and 81 formation energies by 0.06, but 20 others, in which more than five atoms move over 0.5 Å, by 0.18 (15%). At the same structures, 16 r²SCAN levels differed in VASP by 0.04 eV, and 40 formation energies by 0.07 (root mean squares; 3 and 5% of the gap). From each method's conduction edge, 29 levels lay on average 0.57 eV higher in r²SCAN than in the RPA with G₀W₀'s edge, and 0.40 higher in HSE06 (19 and 14% of G₀W₀'s gap). DD-PBE0's and HISS's differed from the RPA's by 2 and 5% of it (root mean squares), though their gaps are 17% wider. Where the ionised vacancy barely stays at its site, how far it settles depends on the search. ", "lab_check": "We found no measured thermodynamic level or formation energy of this defect in an amorphous film, so those and their trends with composition are unchecked. In crystalline ZnO, each method makes the vacancy deep, with no stable +1 charge, as is observed. Its filled level's depth there was 32% (1.0 eV) less than its absorption peak's energy in HSE06, which misses our bar of 0.8 eV, and 9 to 11% less in DD-PBE0 and HISS. With no bar set, 53 neutral vacancies' filled levels in amorphous InGaZnO₄ were compared with the mean optical depths of states in two sorts of transistor, which were put down to vacancies only by comparison with DFT. On average HSE06's were 17 and 31% too shallow, DD-PBE0's 36 and 13% too deep, and HISS's within 15%. HSE06's gap of amorphous InGaZnO₄ is 21% under measured ones, and DD-PBE0's and HISS's are 8 to 9% over.", "cell": {"atoms": "In60 Ga6 Zn6 O105", "side_Å": 13.35, "film's_density_g/cm³": 6.57}, "site": "cell 5, site 176 (In2Ga), an O that was chosen at random, apart from its cell's others", "that_O_in_the_perfect_film": {"its_metals_(and_how_many_O_each_has)": "Ga at 1.84 Å (4 O), In at 2.04 Å (5 O), In at 2.14 Å (6 O)", "Bader_charge_e": -1.32, "electron's_potential_energy_over_the_mean_at_O_eV": -0.19, "atoms_within_3.5_Å_xyz": "O 0.00 0.00 0.00; Ga 1.10 -0.52 -1.38; In -1.92 -0.39 0.59; In 1.32 1.23 1.16; O 2.56 0.15 -0.47; O -1.20 -2.21 1.48; O 0.70 -0.04 2.86; O 0.64 0.49 -2.90; O -2.70 1.45 -0.10; O -0.33 2.49 1.82; In 0.78 -2.06 2.20; O 0.83 -2.20 -2.11; In -1.52 3.11 0.09; O 2.50 -2.28 0.84"}, "cell's_gap_eV": {"r²SCAN": 0.99, "HSE06": 2.01, "DD-PBE0": 2.7, "HISS": 2.91, "HSE06, relaxed": 2.12}, "calculated_static_permittivity_in_the_correction": 14.6, "charges": [{"charge": "+2", "starting_structures": "26, of which 3 went to another place or bonding", "has_settled_at_another_O_site": {"its_metals_(and_how_many_O_each_has)": "In at 2.09 Å (5 O), In at 2.16 Å (6 O), In at 2.19 Å (5 O), In at 2.33 Å (6 O)", "Bader_charge_e": -1.29, "electron's_potential_energy_over_the_mean_at_O_eV": 0.29}, "from_the_chosen_site_Å": 5.35, "film's_change": {"furthest_move": "O by 3.00 Å", "move_over_0.5_Å": "3 O and 2 In", "bonds_broken": "6 In–O", "bonds_made": "5 In–O and 1 Ga–O"}, "atoms_within_3.5_Å_xyz": "O 1.78 -0.24 -1.23; In 0.46 -1.88 -1.14; O -1.56 1.66 0.03; In -0.80 1.11 1.93; In 2.20 1.53 -0.20; O 0.94 2.21 1.34; In -0.85 1.10 -2.38; O 0.63 2.35 -1.62; O -0.41 -0.95 -2.78; O -1.81 -0.72 2.26; O 1.28 -1.96 2.11; O -0.32 -3.15 0.23; O 3.30 0.26 1.11; In -0.32 3.48 0.03", "formation_energy_eV": {"r²SCAN": 1.87, "HSE06": 1.9, "DD-PBE0": 2.52, "HISS": 2.9, "HSE06, relaxed": 1.94}, "of_which_the_images'_correction_in_r²SCAN_eV": 0.37, "a_lower_form_one_hop_away": {"hop": "the vacancy moves", "barrier_in_r²SCAN_eV": 0.24, "formation_energy_eV": {"r²SCAN": 1.48, "HSE06": 1.5, "DD-PBE0": 2.12, "HISS": 2.5, "HSE06, relaxed": 1.53}}, "formation_energy_at_the_chosen_site,_before_it_settles_eV": {"r²SCAN": 2.85, "HSE06": 2.9, "DD-PBE0": 3.52, "HISS": 3.98, "HSE06, relaxed": 2.96}}, {"charge": "+1", "starting_structures": "4, of which 2 gave electrons to the conduction band", "trapped_electrons": {"of_the_highest_filled_level": "In with 4 O has 34% (and gains 0.51 e), In with 5 O has 5% (and gains 0.10 e)", "closest_of_those_metals": "In–In at 3.45 Å, against 3.66 in the perfect film"}, "film's_change": {"furthest_move": "O by 1.11 Å", "move_over_0.5_Å": "1 O, 1 Ga and 1 In", "bonds_broken": "2 In–O", "bonds_made": "1 In–O and 1 Ga–O"}, "trapped_electrons'_Kohn–Sham_level_eV": {"r²SCAN": -0.44, "HSE06": -0.9, "DD-PBE0": -1.55, "HISS": -1.45, "HSE06, relaxed": -0.93}, "formation_energy_eV": {"r²SCAN": 3.4, "HSE06": 3.38, "DD-PBE0": 3.7, "HISS": 4.15, "HSE06, relaxed": 3.43}, "of_which_the_images'_correction_in_r²SCAN_eV": 0.09}, {"charge": "0", "starting_structures": "30, of which 5 gave electrons to the conduction band", "trapped_electrons": {"of_the_highest_filled_level": "In with 4 O has 15% (and gains 0.68 e), Ga with 3 O has 12% (and gains 0.52 e)", "closest_of_those_metals": "In–Ga at 2.75 Å, against 3.60 in the perfect film"}, "film's_change": {"furthest_move": "In by 0.77 Å", "move_over_0.5_Å": "1 In", "bonds_broken": "1 In–O and 1 Zn–O", "bonds_made": "1 In–O"}, "atoms_within_3.5_Å_xyz": "Ga 0.69 -0.49 -1.24; In -1.52 -0.40 0.39; O 2.24 0.14 -0.35; In 1.43 1.31 1.25; O 0.75 -0.06 2.79; O 0.45 0.52 -2.81; O -1.09 -2.26 1.46; O -0.28 2.45 1.78; O 0.74 -2.16 -2.08; O -2.79 1.52 0.12; In 0.84 -2.13 2.26; O -2.43 -0.04 2.29", "trapped_electrons'_Kohn–Sham_level_eV": {"r²SCAN": -0.99, "HSE06": -1.65, "DD-PBE0": -2.31, "HISS": -2.3, "HSE06, relaxed": -1.7}, "formation_energy_eV": {"r²SCAN": 3.25, "HSE06": 3.02, "DD-PBE0": 3.03, "HISS": 3.4, "HSE06, relaxed": 3.03}}], "level_(+2/0)_from_the_conduction_edge_eV": {"r²SCAN": 0.69, "HSE06": 0.56, "DD-PBE0": 0.25, "HISS": 0.25, "HSE06, relaxed": 0.54}, "that_level_with_the_lower_forms_one_hop_away_eV": {"r²SCAN": 0.89, "HSE06": 0.76, "DD-PBE0": 0.46, "HISS": 0.45, "HSE06, relaxed": 0.75}, "stable_charge_at_the_conduction_edge,_before_any_hop": {"r²SCAN": "+2", "HSE06": "+2", "DD-PBE0": "+2", "HISS": "+2", "HSE06, relaxed": "+2"}, "those_methods_agree_on_it": true, "levels_with_every_charge_at_the_chosen_site_eV": {"(+2/0)": {"r²SCAN": 0.2, "HSE06": 0.06, "DD-PBE0": -0.25, "HISS": -0.29, "HSE06, relaxed": 0.03}, "(+2/+1)": {"r²SCAN": 0.54, "HSE06": 0.48, "DD-PBE0": 0.18, "HISS": 0.17, "HSE06, relaxed": 0.46}, "(+1/0)": {"r²SCAN": -0.14, "HSE06": -0.36, "DD-PBE0": -0.67, "HISS": -0.75, "HSE06, relaxed": -0.4}}, "correlation_energy_U_there,_the_second_electron's_level_less_the_first's_eV": {"r²SCAN": -0.69, "HSE06": -0.84, "DD-PBE0": -0.85, "HISS": -0.92, "HSE06, relaxed": -0.86}, "repeats": [{"method": "Exact exchange with RPA correlation in our DFT code, on r²SCAN's orbitals, with a screening cutoff of 200 eV and at the same k-point and structures. The program warns of so coarse a mesh, but in one InGaZnO₄ cell a 2×2×2 one moved a level and two barriers by under 0.01 eV (about 1% of a barrier). The gap and the edge are G₀W₀'s, on r²SCAN, with a 2×2×2 mesh and a screening cutoff of 100 eV, and the images' correction is r²SCAN's.", "cell's_gap_eV": 2.25, "level_(+2/0)_from_the_conduction_edge_eV": 0.22}], "notes": ["At charge +1, in r²SCAN, the highest filled level lies over the conduction edge or within 0.6 eV of it, so in a larger cell the band may take its electrons."], "note_on_the_runs": "A run of rough relaxations has up to four, with the time of all and the steps of the longest.", "run_times": ["rough r²SCAN relaxations of a search, in our DFT code, 24 runs (176 to 177 atoms): 34 to 401 s each on 8 vCPUs (AMD EPYC, Intel Xeon).", "relaxations with a learned potential, and not DFT, 2 runs (176 atoms): 7 to 9 s each on one shared H100.", "rough r²SCAN relaxations of a search, in our DFT code, 5 runs (176 to 177 atoms): 126 to 290 s each on 4 vCPUs (AMD EPYC).", "r²SCAN relaxation and single point, in our DFT code, 5 runs (176 to 177 atoms): 184 to 455 s each on 8 vCPUs (AMD EPYC, Intel Xeon).", "single points in HSE06, DD-PBE0, HISS, with the search for lower states, in our DFT code, 2 runs (176 atoms): 710 to 2,219 s each on 16 vCPUs (AMD EPYC, Intel Xeon).", "HSE06 relaxation and single point, in our DFT code, 2 runs (176 atoms): 1,150 to 3,499 s each on 16 vCPUs (Intel Xeon).", "single points in HSE06, DD-PBE0, HISS, with the search for lower states, in our DFT code, 2 runs (176 atoms): 43 to 161 s each on one H100.", "HSE06 relaxation and single point, in our DFT code, 2 runs (176 atoms): 23 to 62 s each on one H100.", "the molecule O₂ in each method, in our DFT code (2 atoms): 82 s on one H200.", "r²SCAN force constants by finite differences, in our DFT code (177 atoms): 199 s on 8 vCPUs (AMD EPYC).", "single point with r²SCAN, then GW, in our DFT code (177 atoms): 45 s on one H100.", "single point with r²SCAN, then the RPA, in our DFT code, 2 runs (176 atoms): 346 to 354 s each on one H100.", "r²SCAN relaxation and single point, in our DFT code (177 atoms): 12 s on one H200.", "single points in HSE06, DD-PBE0, HISS, with the search for lower states, in our DFT code (177 atoms): 42 s on one H200.", "HSE06 relaxation and single point, in our DFT code (177 atoms): 22 s on one H200.", "single points in r²SCAN, HSE06, DD-PBE0, HISS, with the search for lower states, in our DFT code (177 atoms): 136 s on one H200.", "single points in HSE06, with the search for lower states, in our DFT code (177 atoms): 42 s on one H200."]}